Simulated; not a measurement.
{"formula": "HfAu6Zn6", "space_group": "P6/mmm", "property": "Mössbauer parameters", "of": {"nucleus": "197Au"}, "method": {"name": "r²SCAN", "program": "dft", "known_error": "Those of linear gold(I) were 11 to 38% too small, and those of square-planar gold(III) up to 1.9 mm/s off, most of all where the measured one is near zero."}, "notes": ["Spin–orbit coupling is left out, which can move the gradients at and beside Hf and Au. In our tests it moved some heavy elements' by next to nothing, and Bi's in Bi₂Se₃ by over half.", "The line was fitted to shifts from −1.47 to +2.45 mm/s, so one outside that range may be further off."], "values": {"sites": {"Au1": {"isomer_shift_mm_per_s": null, "quadrupole_splitting_mm_per_s": -0.82, "Vzz_1e21_V_per_m2": -7.74, "asymmetry": 0, "Vzz_axis": "along c"}, "Au2": {"isomer_shift_mm_per_s": null, "quadrupole_splitting_mm_per_s": -1.38, "Vzz_1e21_V_per_m2": -13.0, "asymmetry": 0, "Vzz_axis": "along c"}, "Au3": {"isomer_shift_mm_per_s": null, "quadrupole_splitting_mm_per_s": 0.47, "Vzz_1e21_V_per_m2": 4.4, "asymmetry": 0, "Vzz_axis": "along c (towards a neighbouring Hf)"}}}, "structure": {"cell": {"a": 5.178, "c": 8.999}, "sites": [["Hf", "1a", 0, 0, 0], ["Au", "2c", "1/3", "2/3", 0], ["Au", "2d", "1/3", "2/3", 0.5], ["Au", "2e", 0, 0, 0.3314], ["Zn", "6i", 0.5, 0, 0.2507]], "relaxed_in": "r²SCAN", "starting_structure": "a calculated one from the Alexandria database"}, "ground_state": {"method": "r²SCAN", "program": "dft", "energy_above_hull_meV_per_atom": 19, "magnetic_order": "none"}, "notes_on_the_results": {"notes": ["The parameters are for atoms at rest. Velocities are for the γ ray of 77.3 keV. The splitting has the sign of eQVzz, for the ground level's tabulated quadrupole moment Q of +547 mb (Stone, IAEA, INDC(NDS)-0833, 2021). A site's number counts its element's sites in the structure's order.", "At Au1 the isomer shift comes out as +3.16 mm/s.", "At Au2 the isomer shift comes out as +1.00 mm/s.", "At Au3 the isomer shift comes out as +2.53 mm/s.", "By Löwdin's projections in the DFT code, Au1's d orbitals hold 9.65 electrons, and dxy + dx²−y² − (dxz + dyz)/2 − dz² is −0.06, with z along the axis of Vzz; Au2's d orbitals hold 9.79 electrons, and dxy + dx²−y² − (dxz + dyz)/2 − dz² is +0.05, with z along the axis of Vzz; Au3's d orbitals hold 9.75 electrons, and dxy + dx²−y² − (dxz + dyz)/2 − dz² is +0.02, with z along the axis of Vzz. These counts move charge from anions to cations, so they compare only between sites with like neighbours, and to about 0.03 electron. A positive imbalance makes Vzz more positive, but uneven p orbitals, which aren't counted, often outweigh it.", "The isomer shift is against a source in Pt, from the density at the nucleus by a straight line that is fitted to the measured shifts of 12 sites. It misses those by nearly a fifth of their range, so the shift isn't given as a value."]}, "run_times": {"this_property": ["r²SCAN single point with electric field gradients (13 atoms, 1,008 k-points): 30 s on 4 vCPUs (Intel Xeon).", "r²SCAN single point with electric field gradients on a coarser k-mesh as a check (13 atoms, 600 k-points): 32 s on 4 vCPUs (Intel Xeon).", "r²SCAN single point (13 atoms, 600 k-points): 42 s on 4 vCPUs (AMD EPYC).", "Together these used 6.9 vCPU-minutes."]}}